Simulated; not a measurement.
{"formula": "C12H9ClN4O3", "space_group": "Cc", "property": "electric field gradients and quadrupole couplings", "method": {"name": "r²SCAN+rVV10", "program": "dft", "known_error": "In our tests on 74 crystals, 83 quadrupole couplings of various elements lay typically 10% from the measured ones, and within 25% four times in five, though small ones can be far off."}, "notes": ["The gradients are for atoms at rest. Vzz is the tensor's principal value of largest size. A coupling is the size of eQVzz/h, for the isotope's tabulated quadrupole moment Q (Stone, IAEA, INDC(NDS)-0833, 2021). A site's number counts its element's sites in the structure's order.", "Our tests had no ²H, and no ¹⁴N in a molecule. Where water or a CH₃, NH₃ or NH₄ group turns, a measured coupling is an average, and can be far smaller.", "The remaining notes are on the crystal's structure and ground state.", "In a crystal of molecules, the gap in r²SCAN+rVV10 was typically 35 to 45% narrower than by G₀W₀ in our tests."], "caution": "Some of these results are doubtful; see the notes after them.", "structure": {"cell": {"a": 4.529, "b": 24.606, "c": 11.122, "beta": 95.46}, "sites": [["C", "4a", 0, 0.0011, 0], ["C", "4a", 0.0257, 0.271, 0.9328], ["C", "4a", 0.0298, 0.0555, 0.0344], ["C", "4a", 0.0501, 0.256, 0.7181], ["C", "4a", 0.1898, 0.0888, 0.9626], ["C", "4a", 0.2194, 0.3139, 0.9296], ["C", "4a", 0.2442, 0.2988, 0.7145], ["C", "4a", 0.275, 0.0124, 0.8403], ["C", "4a", 0.3121, 0.0674, 0.8635], ["C", "4a", 0.3329, 0.3283, 0.8203], ["C", "4a", 0.4102, 0.4221, 0.644], ["C", "4a", 0.4414, 0.2581, 0.3271], ["H", "4a", 0.2207, 0.1314, 0.9851], ["H", "4a", 0.2827, 0.337, 1.0109], ["H", "4a", 0.3276, 0.1066, 0.2018], ["H", "4a", 0.3256, 0.3103, 0.6299], ["H", "4a", 0.3751, 0.0069, 0.2663], ["H", "4a", 0.4362, 0.093, 0.8071], ["H", "4a", 0.4367, 0.2398, 0.5164], ["H", "4a", 0.4804, 0.2666, 0.137], ["H", "4a", 0.5395, 0.3993, 0.8849], ["O", "4a", 0.1437, 0.3148, 0.4266], ["O", "4a", 0.157, 0.4301, 0.6702], ["O", "4a", 0.1628, 0.3269, 0.2342], ["N", "4a", 0.0326, 0.1303, 0.3201], ["N", "4a", 0.1063, 0.1101, 0.2111], ["N", "4a", 0.1201, 0.0202, 0.4075], ["N", "4a", 0.238, 0.3024, 0.3292], ["Cl", "4a", 0.3085, 0.4551, 0.0831]], "relaxed_in": "r²SCAN+rVV10", "starting_structure": "a measured one from the Crystallography Open Database"}, "values": {"sites": {"C1": {"Vzz_1e21_V_per_m2": -2.67, "asymmetry": 0.46}, "C2": {"Vzz_1e21_V_per_m2": 3.29, "asymmetry": 0.24}, "C3": {"Vzz_1e21_V_per_m2": 1.53, "asymmetry": 0.72}, "C4": {"Vzz_1e21_V_per_m2": 3.46, "asymmetry": 0.22}, "C5": {"Vzz_1e21_V_per_m2": 3.89, "asymmetry": 0.21}, "C6": {"Vzz_1e21_V_per_m2": 1.94, "asymmetry": 0.41}, "C7": {"Vzz_1e21_V_per_m2": 2.05, "asymmetry": 0.43}, "C8": {"Vzz_1e21_V_per_m2": 3.29, "asymmetry": 0.82}, "C9": {"Vzz_1e21_V_per_m2": 3.17, "asymmetry": 0.09}, "C10": {"Vzz_1e21_V_per_m2": -3.13, "asymmetry": 0.93}, "C11": {"Vzz_1e21_V_per_m2": 3.45, "asymmetry": 0.4}, "C12": {"Vzz_1e21_V_per_m2": 2.68, "asymmetry": 0.8}, "H1": {"Vzz_1e21_V_per_m2": 2.82, "asymmetry": 0.04, "isotope": "2H", "quadrupole_coupling_size_MHz": 0.195, "highest_NQR_line_MHz": 0.148}, "H2": {"Vzz_1e21_V_per_m2": 2.83, "asymmetry": 0.08, "isotope": "2H", "quadrupole_coupling_size_MHz": 0.196, "highest_NQR_line_MHz": 0.15}, "H3": {"Vzz_1e21_V_per_m2": 3.02, "asymmetry": 0.23, "isotope": "2H", "quadrupole_coupling_size_MHz": 0.209, "highest_NQR_line_MHz": 0.169}, "H4": {"Vzz_1e21_V_per_m2": 2.86, "asymmetry": 0.08, "isotope": "2H", "quadrupole_coupling_size_MHz": 0.198, "highest_NQR_line_MHz": 0.152}, "H5": {"Vzz_1e21_V_per_m2": 2.71, "asymmetry": 0.07, "isotope": "2H", "quadrupole_coupling_size_MHz": 0.187, "highest_NQR_line_MHz": 0.144}, "H6": {"Vzz_1e21_V_per_m2": 2.78, "asymmetry": 0.05, "isotope": "2H", "quadrupole_coupling_size_MHz": 0.192, "highest_NQR_line_MHz": 0.146}, "H7": {"Vzz_1e21_V_per_m2": 2.9, "asymmetry": 0.03, "isotope": "2H", "quadrupole_coupling_size_MHz": 0.201, "highest_NQR_line_MHz": 0.152}, "H8": {"Vzz_1e21_V_per_m2": 2.89, "asymmetry": 0.03, "isotope": "2H", "quadrupole_coupling_size_MHz": 0.199, "highest_NQR_line_MHz": 0.151}, "H9": {"Vzz_1e21_V_per_m2": 3.08, "asymmetry": 0.2, "isotope": "2H", "quadrupole_coupling_size_MHz": 0.213, "highest_NQR_line_MHz": 0.171}, "O1": {"Vzz_1e21_V_per_m2": -21.4, "asymmetry": 0.82, "isotope": "17O", "quadrupole_coupling_size_MHz": 13.3, "highest_NQR_line_MHz": 3.62}, "O2": {"Vzz_1e21_V_per_m2": -15.0, "asymmetry": 0.25, "isotope": "17O", "quadrupole_coupling_size_MHz": 9.27, "highest_NQR_line_MHz": 2.75}, "O3": {"Vzz_1e21_V_per_m2": -21.5, "asymmetry": 0.8, "isotope": "17O", "quadrupole_coupling_size_MHz": 13.3, "highest_NQR_line_MHz": 3.63}, "N1": {"Vzz_1e21_V_per_m2": -11.5, "asymmetry": 0.68, "isotope": "14N", "quadrupole_coupling_size_MHz": 5.7, "highest_NQR_line_MHz": 5.25}, "N2": {"Vzz_1e21_V_per_m2": -10.1, "asymmetry": 0.76, "isotope": "14N", "quadrupole_coupling_size_MHz": 4.99, "highest_NQR_line_MHz": 4.69}, "N3": {"Vzz_1e21_V_per_m2": -8.97, "asymmetry": 0.13, "isotope": "14N", "quadrupole_coupling_size_MHz": 4.44, "highest_NQR_line_MHz": 3.47}, "N4": {"Vzz_1e21_V_per_m2": -2.33, "asymmetry": 0.36, "isotope": "14N", "quadrupole_coupling_size_MHz": 1.15, "highest_NQR_line_MHz": 0.965}, "Cl": {"Vzz_1e21_V_per_m2": 35.0, "asymmetry": 0.16, "Vzz_axis": "towards a neighbouring C", "isotope": "35Cl", "quadrupole_coupling_size_MHz": 69.2, "highest_NQR_line_MHz": 34.7}}}, "ground_state": {"method": "r²SCAN+rVV10", "program": "dft", "energy_above_hull_meV_per_atom": 389, "magnetic_order": "none"}, "notes_on_the_results": {"notes": ["By Löwdin's projections, Cl's p orbital along the axis of Vzz holds 1.27 electrons, and the two across it 1.93 each on average. These counts move charge from anions to cations, so they compare only between sites with like neighbours, and to about 0.03 electron. In our tests such counts followed large changes of a gradient, but not always those of about 10%.", "Where the asymmetry is near 1, Vzz's sign and axis say little."]}, "run_times": {"this_property": ["r²SCAN+rVV10 single point with electric field gradients (58 atoms, 81 k-points): 28 s on 16 vCPUs (AMD EPYC).", "r²SCAN+rVV10 single point (58 atoms, 81 k-points): 66 s on 16 vCPUs (AMD EPYC).", "Together these used 25 vCPU-minutes."]}}